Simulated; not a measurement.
{"series": "Wet etching of Ge(OH)₃–OGeH₃, with 3 further water molecules", "what_changes": "the etchant", "about": "These values are gathered from the members' own records, and the series may have further members that aren't given here. A pair of members is compared in the methods that have both. The methods disagree on it if two put it in opposite orders, each by more than any stated margin, and it's otherwise too close to tell if one is within that margin. Signs are counted likewise. A percentage is null where the mean size is within the margin. Agreement between methods doesn't show that they're right.", "quantities": [{"quantity": "the free-energy barrier at 25 °C, in kJ/mol, as the largest rise from the separate reactants, their complex or an intermediate", "methods_and_checks": ["Each cluster is a free molecule, whose name gives the bond that breaks after a dash, or as atoms 1 and 2 of its SMILES, and one step's rate isn't a film's etch rate. The functionals' values are def2-TZVPD single points by PySCF 2.15.1, in SMD water unless another continuum is named, on B3LYP-D4's structures, which a learned potential proposed, and with B3LYP-D4's vibrations. Any CCSD(T) is Psi4 1.11's DLPNO, with MP2's correction to the basis limit and ωB97M-V's solvation. The separate reactants are the cluster alone, and the etchant with its waters, each at 1 mol/L but for water, which is pure. Every method's barrier is along the path whose top is the lowest found by ωB97M-V, though it may start from a minimum beside that path, and every method's highest free energy is on that same path, which needn't be the lowest by the other methods. These calculations missed their check against measurements. ωB97M-V's barriers are 13 kJ/mol (17%) off on average for molecules in water, and order 49 of 53 clearly different pairs rightly, but its differences are about as far off as the measured ones are large. Against films' etch rates it's 27 kJ/mol (30%) off for Si, Ge and their compounds, and 44 (54%) too low for metals' oxides. It orders only 24 of 35 clear pairs of films rightly, and wrongly makes nitride faster than silica in dilute HF, and Ge slower than Si in H₂O₂.", {"for": ["OH⁻", "H₃O⁺ (hydrolysis)"], "about": "Water's own path also runs in such a bath, so a barrier above water's doesn't mean that this etchant slows the step."}, {"for": ["H₃O⁺ (hydrolysis)"], "about": "H₃O⁺ has to stay beside the bond, and one of its own few waters attacks, so its barrier is probably higher than in a bath. "}, {"for": ["HF with H₃O⁺", "HCl"], "about": "The etchant's parts start together, and the cost of bringing them together from a dilute bath is left out."}], "members": [{"member": "water", "note": "Associative.", "ωB97M-V": 66.4, "PBE0-D3(BJ)": 61.9, "r²SCAN-D4": 48.2, "LC-ωPBE-D3(BJ)": 67.6, "ωB97M-V in C-PCM": 70.1}, {"member": "OH⁻", "note": "Associative.", "ωB97M-V": 39.2, "PBE0-D3(BJ)": 38.9, "r²SCAN-D4": 32.1, "LC-ωPBE-D3(BJ)": 37.5, "ωB97M-V in C-PCM": 36.0}, {"member": "H₃O⁺ (hydrolysis)", "note": "Associative.", "PBE0-D3(BJ)": 52.5, "r²SCAN-D4": 45.3, "LC-ωPBE-D3(BJ)": 58.0}, {"member": "HF", "note": "Associative.", "ωB97M-V": 43.2, "PBE0-D3(BJ)": 44.9, "r²SCAN-D4": 33.1, "LC-ωPBE-D3(BJ)": 46.7, "ωB97M-V in C-PCM": 49.4}, {"member": "F⁻", "note": "Associative.", "ωB97M-V": 73.2, "PBE0-D3(BJ)": 71.5, "r²SCAN-D4": 59.9, "LC-ωPBE-D3(BJ)": 80.0, "ωB97M-V in C-PCM": 62.2}, {"member": "HF₂⁻", "note": "Associative.", "ωB97M-V": 46.2, "PBE0-D3(BJ)": 48.2, "r²SCAN-D4": 36.8, "LC-ωPBE-D3(BJ)": 56.0, "ωB97M-V in C-PCM": 38.9}, {"member": "HF with H₃O⁺", "note": "Associative. Its zero leaves out the coming together of HF and H₃O⁺ from a dilute bath, whose free energy is +21 kJ/mol by ωB97M-V at 1 mol/L, from three waters round each.", "ωB97M-V": 37.6, "PBE0-D3(BJ)": 38.8, "r²SCAN-D4": 31.0, "LC-ωPBE-D3(BJ)": 41.8, "ωB97M-V in C-PCM": 43.7}, {"member": "H₃PO₄", "note": "Associative.", "ωB97M-V": 34.2, "PBE0-D3(BJ)": 35.4, "r²SCAN-D4": 28.8, "LC-ωPBE-D3(BJ)": 39.8, "ωB97M-V in C-PCM": 29.5}, {"member": "HCl", "note": "Associative. Its zero leaves out the coming together of Cl⁻ and H₃O⁺ from a dilute bath, whose free energy is +22 kJ/mol by ωB97M-V at 1 mol/L, from three waters round each.", "ωB97M-V": 25.6, "PBE0-D3(BJ)": 31.2, "r²SCAN-D4": 31.5, "LC-ωPBE-D3(BJ)": 32.4}, {"member": "H₂O₂, keeping its O–O bond", "note": "Associative. Its record lists a doubt.", "ωB97M-V": 55.4, "PBE0-D3(BJ)": 53.5, "r²SCAN-D4": 41.5, "LC-ωPBE-D3(BJ)": 58.9, "ωB97M-V in C-PCM": 52.4}]}, {"quantity": "the path's highest free energy above the separate reactants at 25 °C, in kJ/mol", "methods_and_checks": ["Each cluster is a free molecule, whose name gives the bond that breaks after a dash, or as atoms 1 and 2 of its SMILES, and one step's rate isn't a film's etch rate. The functionals' values are def2-TZVPD single points by PySCF 2.15.1, in SMD water unless another continuum is named, on B3LYP-D4's structures, which a learned potential proposed, and with B3LYP-D4's vibrations. Any CCSD(T) is Psi4 1.11's DLPNO, with MP2's correction to the basis limit and ωB97M-V's solvation. The separate reactants are the cluster alone, and the etchant with its waters, each at 1 mol/L but for water, which is pure. Every method's barrier is along the path whose top is the lowest found by ωB97M-V, though it may start from a minimum beside that path, and every method's highest free energy is on that same path, which needn't be the lowest by the other methods. These calculations missed their check against measurements. ωB97M-V's barriers are 13 kJ/mol (17%) off on average for molecules in water, and order 49 of 53 clearly different pairs rightly, but its differences are about as far off as the measured ones are large. Against films' etch rates it's 27 kJ/mol (30%) off for Si, Ge and their compounds, and 44 (54%) too low for metals' oxides. It orders only 24 of 35 clear pairs of films rightly, and wrongly makes nitride faster than silica in dilute HF, and Ge slower than Si in H₂O₂.", {"for": ["OH⁻", "H₃O⁺ (hydrolysis)"], "about": "Water's own path also runs in such a bath, so a barrier above water's doesn't mean that this etchant slows the step."}, {"for": ["H₃O⁺ (hydrolysis)"], "about": "H₃O⁺ has to stay beside the bond, and one of its own few waters attacks, so its barrier is probably higher than in a bath. "}, {"for": ["HF with H₃O⁺", "HCl"], "about": "The etchant's parts start together, and the cost of bringing them together from a dilute bath is left out."}], "members": [{"member": "water", "ωB97M-V": 66.4, "PBE0-D3(BJ)": 61.9, "r²SCAN-D4": 48.2, "LC-ωPBE-D3(BJ)": 67.6, "ωB97M-V in C-PCM": 70.1}, {"member": "OH⁻", "ωB97M-V": 28.3, "PBE0-D3(BJ)": 30.0, "r²SCAN-D4": 16.5, "LC-ωPBE-D3(BJ)": 37.0, "ωB97M-V in C-PCM": 15.4}, {"member": "H₃O⁺ (hydrolysis)", "PBE0-D3(BJ)": 52.5, "r²SCAN-D4": 45.3, "LC-ωPBE-D3(BJ)": 58.0}, {"member": "HF", "ωB97M-V": 43.2, "PBE0-D3(BJ)": 44.9, "r²SCAN-D4": 33.1, "LC-ωPBE-D3(BJ)": 46.7, "ωB97M-V in C-PCM": 49.4}, {"member": "F⁻", "ωB97M-V": 73.2, "PBE0-D3(BJ)": 71.5, "r²SCAN-D4": 59.9, "LC-ωPBE-D3(BJ)": 80.0, "ωB97M-V in C-PCM": 62.2}, {"member": "HF₂⁻", "ωB97M-V": 46.2, "PBE0-D3(BJ)": 48.2, "r²SCAN-D4": 36.8, "LC-ωPBE-D3(BJ)": 56.0, "ωB97M-V in C-PCM": 38.9}, {"member": "HF with H₃O⁺", "ωB97M-V": 37.6, "PBE0-D3(BJ)": 38.8, "r²SCAN-D4": 31.0, "LC-ωPBE-D3(BJ)": 41.8, "ωB97M-V in C-PCM": 43.7}, {"member": "H₃PO₄", "ωB97M-V": 34.2, "PBE0-D3(BJ)": 35.4, "r²SCAN-D4": 28.8, "LC-ωPBE-D3(BJ)": 39.8, "ωB97M-V in C-PCM": 29.5}, {"member": "HCl", "ωB97M-V": 25.6, "PBE0-D3(BJ)": 31.2, "r²SCAN-D4": 31.5, "LC-ωPBE-D3(BJ)": 32.4}, {"member": "H₂O₂, keeping its O–O bond", "ωB97M-V": 55.4, "PBE0-D3(BJ)": 53.5, "r²SCAN-D4": 41.5, "LC-ωPBE-D3(BJ)": 58.9, "ωB97M-V in C-PCM": 52.4}]}, {"quantity": "the free energy of the whole reaction with the neutral reagent, between separate molecules with no explicit water at 25 °C, in kJ/mol", "methods_and_checks": ["Each cluster is a free molecule, whose name gives the bond that breaks after a dash, or as atoms 1 and 2 of its SMILES, and one step's rate isn't a film's etch rate. The functionals' values are def2-TZVPD single points by PySCF 2.15.1, in SMD water unless another continuum is named, on B3LYP-D4's structures, which a learned potential proposed, and with B3LYP-D4's vibrations. Any CCSD(T) is Psi4 1.11's DLPNO, with MP2's correction to the basis limit and ωB97M-V's solvation. The separate reactants are the cluster alone, and the etchant with its waters, each at 1 mol/L but for water, which is pure.", "Against eight measured equilibria, ωB97M-V's net reactions are 28 kJ/mol (109%) too favourable for the four in which HF replaces a borate's OH, and 6 (47%) off on average for the rest.", {"for": ["HF"], "about": "Against the NBS tables (Wagman et al., J. Phys. Chem. Ref. Data 11, Suppl. 2, 1982), ωB97M-V in SMD hydrates a lone HF 14 kJ/mol (43%) too weakly, and a water 4 kJ/mol (16%) too strongly, which by itself makes the side with HF too high."}], "members": [{"member": "water", "ωB97M-V": -1.4, "PBE0-D3(BJ)": -2.0, "r²SCAN-D4": -2.5, "LC-ωPBE-D3(BJ)": -0.4, "CCSD(T)": 0.4, "ωB97M-V in C-PCM": 0.5}, {"member": "HF", "ωB97M-V": -23.3, "PBE0-D3(BJ)": -22.5, "r²SCAN-D4": -26.0, "LC-ωPBE-D3(BJ)": -22.1, "CCSD(T)": -18.2, "ωB97M-V in C-PCM": -18.5}, {"member": "H₃PO₄", "ωB97M-V": 4.8, "PBE0-D3(BJ)": 3.7, "r²SCAN-D4": 5.0, "LC-ωPBE-D3(BJ)": 4.8, "CCSD(T)": 6.6, "ωB97M-V in C-PCM": 8.1}, {"member": "HCl", "ωB97M-V": -27.7, "PBE0-D3(BJ)": -33.3, "r²SCAN-D4": -29.8, "LC-ωPBE-D3(BJ)": -25.3, "CCSD(T)": -24.7, "ωB97M-V in C-PCM": -21.4}, {"member": "H₂O₂, keeping its O–O bond", "ωB97M-V": 20.0, "PBE0-D3(BJ)": 20.2, "r²SCAN-D4": 16.0, "LC-ωPBE-D3(BJ)": 23.1, "CCSD(T)": 20.0, "ωB97M-V in C-PCM": 20.9}], "agreement": {"margin": 4.0, "all methods": {"on_each_member's_sign": {"agree": 3, "disagree": 0, "too_close_to_tell": 2}, "on_each_pair's_order": {"agree": 9, "disagree": 0, "too_close_to_tell": 1}}, "PBE0-D3(BJ) against ωB97M-V": {"on_each_member's_sign": {"agree": 3, "disagree": 0, "too_close_to_tell": 2}, "on_each_pair's_order": {"agree": 10, "disagree": 0}, "mean_difference": -1.26, "mean_absolute_difference_as_percent_of_the_mean_size": 10.8, "mean_absolute_difference_in_changes_between_members_as_percent_of_their_mean_size": 11.4}, "r²SCAN-D4 against ωB97M-V": {"on_each_member's_sign": {"agree": 4, "disagree": 0, "too_close_to_tell": 1}, "on_each_pair's_order": {"agree": 9, "disagree": 0, "too_close_to_tell": 1}, "mean_difference": -1.94, "mean_absolute_difference_as_percent_of_the_mean_size": 13.1, "mean_absolute_difference_in_changes_between_members_as_percent_of_their_mean_size": 8.1}, "LC-ωPBE-D3(BJ) against ωB97M-V": {"on_each_member's_sign": {"agree": 4, "disagree": 0, "too_close_to_tell": 1}, "on_each_pair's_order": {"agree": 9, "disagree": 0, "too_close_to_tell": 1}, "mean_difference": 1.54, "mean_absolute_difference_as_percent_of_the_mean_size": 10.0, "mean_absolute_difference_in_changes_between_members_as_percent_of_their_mean_size": 6.2}, "CCSD(T) against ωB97M-V": {"on_each_member's_sign": {"agree": 4, "disagree": 0, "too_close_to_tell": 1}, "on_each_pair's_order": {"agree": 10, "disagree": 0}, "mean_difference": 2.34, "mean_absolute_difference_as_percent_of_the_mean_size": 15.2, "mean_absolute_difference_in_changes_between_members_as_percent_of_their_mean_size": 9.2}, "ωB97M-V in C-PCM against ωB97M-V": {"on_each_member's_sign": {"agree": 4, "disagree": 0, "too_close_to_tell": 1}, "on_each_pair's_order": {"agree": 9, "disagree": 0, "too_close_to_tell": 1}, "mean_difference": 3.44, "mean_absolute_difference_as_percent_of_the_mean_size": 22.3, "mean_absolute_difference_in_changes_between_members_as_percent_of_their_mean_size": 11.1}}}]}